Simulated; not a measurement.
{"formula": "TiP2S6", "space_group": "P4_2/m", "property": "relaxed structure and formation energy", "method": {"name": "r²SCAN", "program": "dft", "known_error": "On compounds other than oxides and halides in our tests, it missed measured formation enthalpies by 0.06 eV per atom and volumes by 1.6% on average. Its competing phases and elements may have used any of our builds. Put on one zero, their energies agreed within 0.13 meV per atom in nine of ten, but about one magnetic run in fifty ended in another state."}, "notes": ["A learned potential took the relaxation's first steps, and DFT finished it. No distortion of lower symmetry was looked for, except any that an order of spins or orbitals brings, so the crystal may be unstable against one.", "The hull is built from a list of measured and predicted phases of these elements, in the same method. Most of those were relaxed by a learned potential and then loosely by DFT, which in a few left the potential's cell as it was.", "In our tests the cohesive energies of 22 transition metals missed by 0.4 eV per atom on average, and a compound carries its elements' errors in proportion.", "A label such as S1 counts that element's sites, in the structure's order.", "The gap in r²SCAN is typically 20 to 30% too narrow, by our tests."], "structure": {"cell": {"a": 6.692, "c": 9.402}, "sites": [["Ti", "2e", 0, 0, 0.25], ["P", "4j", 0.051, 0.3391, 0], ["S", "4j", 0.1868, 0.8473, 0], ["S", "8k", 0.201, 0.2962, 0.1834]], "relaxed_in": "r²SCAN", "before_relaxation": {"source": "a guess, made by putting other elements into another crystal's structure, and relaxing or resizing it with learned potentials", "space_group": "P4_2/m", "cell": {"a": 6.68, "c": 9.384}, "sites": [["Ti", "2e", 0, 0, 0.25], ["P", "4j", 0.0522, 0.3387, 0], ["S", "4j", 0.1871, 0.8465, 0], ["S", "8k", 0.2018, 0.2967, 0.1838]]}}, "values": {"formation_energy_eV_per_atom": -0.619, "energy_above_hull_meV_per_atom": 81, "cohesive_energy_eV_per_atom": 3.86, "band_gap_eV": 1.21, "gap_is_direct": false, "least_direct_gap_eV": 1.36, "density_g_per_cm3": 2.38, "volume_Å3_per_atom": 23.39, "magnetic_order": "none", "dimensions_of_bonding": 3, "is_polar": false, "nearest_neighbours_Å": {"P–S": 2.02, "Ti–S": 2.48}, "neighbours": {"Ti": "8 S (4 at 2.48 and 4 at 2.85 Å) [distorted TiS₈ triangular dodecahedron]", "P": "3 S at 2.02 Å and 1 P at 2.26 Å", "S1": "1 P at 2.02 Å and 2 Ti at 2.85 Å", "S2": "1 P at 2.02 Å and 1 Ti at 2.48 Å (P–S–Ti 93°)"}, "lowest_mixture_of_other_formulas": [{"formula": "P4S7", "space_group": "P2_1/c", "share_of_atoms": 0.436, "formation_energy_eV_per_atom": -0.229, "structure_is_from": "the Materials Project"}, {"formula": "Ti4P8S29", "space_group": "Cc", "share_of_atoms": 0.325, "formation_energy_eV_per_atom": -0.61, "structure_is_from": "the Materials Project"}, {"formula": "TiS2", "space_group": "P-3m1", "share_of_atoms": 0.238, "formation_energy_eV_per_atom": -1.498, "structure_is_from": "the Materials Project"}], "energy_above_that_mixture_meV_per_atom": 36}, "measured": ["Measured on TiP2S6 (Fdd2): volume 24.13 Å³/atom (diffraction)."], "notes_on_the_results": {"notes": ["Through its 8 S, Ti shares edges with 2 Ti and 4 P. Through its 3 S, P shares edges with 2 Ti.", "The formation energy is relative to ω-Ti (lower in r²SCAN than its usual form), black P (measured enthalpies usually start from red P or else from white P, which lies higher) and orthorhombic S₈.", "The crystal lies 81 meV per atom above another structure of this formula, a measured one (COD 1528603) in space group Fdd2. That structure has a formation energy of −0.701 eV per atom and 26.4 Å³ per atom, and is listed with 18 atoms in its primitive cell. On its own mesh of k-points, that structure's gap is 1.7 eV in r²SCAN.", "The relaxed crystal is itself among the listed phases, one built by analogy with a form of ZrP₂S₆.", "No moments survive from a start with parallel spins.", "The band gap is indirect, from Γ to M. The least direct gap lies at Γ."]}, "run_times": {"relaxation_and_ground_state": ["The learned potential PET-MAD, first guess at the structure, which DFT may not use (18 atoms): 16 s on 4 vCPUs (AMD EPYC).", "r²SCAN single point, 2 runs (18 atoms): 24 s (36 k-points, spin-polarised) and 25 s (96 k-points) on 4 vCPUs (Intel Xeon).", "r²SCAN relaxation (18 atoms, 36 k-points, 6 steps): 5 s on 16 vCPUs (AMD EPYC).", "r²SCAN single point with band energies (18 atoms, 36 k-points, bands at 36 k-points): 5 s on 16 vCPUs (AMD EPYC).", "r²SCAN single point with band energies, 2 runs (18 atoms, 36 k-points): 16 s (bands at 10 k-points) and 22 s (bands at 22 k-points) on 4 vCPUs (Intel Xeon).", "Together these used 9.5 vCPU-minutes."]}}